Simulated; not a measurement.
{"film": "RuSi", "face": "CsCl-type RuSi(110)", "precursor": "RuH2(PF3)4", "co_reactants": ["SiCl4", "H2"], "about": "A calculated cycle of thermal atomic layer deposition (ALD), in growth on one face of the film itself, so it says nothing of nucleation on another material. Its values are calculated, and use a measurement only where they say so. The precursor and the process may never have been tried, and volatility wasn't calculated. * marks an adsorbed species, (g) a gas and (s) a solid. Formulas show which atoms are joined, and no multiple bonds.", "caveat": "In rev-vdW-DF2's tests of this slab with Cl, CO and an adatom, a finer k-mesh than the energies' moved an energy of adsorption by up to 0.03 eV (1.5%), a wider cell (where the site was the same) by 0.02 eV (1.1%), and more held layers by 0.04 eV (2.2%), where the percentages are of those energies' mean size. The film is taken to be this form of the crystal, though it may grow in another, or be amorphous.", "series": ["Thermal ALD on CsCl-type RuSi(110) with SiCl4 and then H2, in which the metal's precursor changes", "Thermal ALD on CsCl-type RuSi(110) from RuH2(PF3)4, in which the co-reactant changes", "Thermal ALD from RuH2(PF3)4 and SiCl4 and then H2, in which the film or its face changes"], "conditions": "RuH2(PF3)4 at 10 Pa for 2 s, then SiCl4 at 100 Pa for 10 s, then H2 at 100 Pa for 10 s, each followed by 5 s in vacuum.", "method": {"slab": "The slab was cut from the crystal at rev-vdW-DF2's lattice (a = 2.931 Å), and is 6.3 Å thick, with its lowest 50% of atoms held and Ru and Si outermost. In rev-vdW-DF2 it had the lowest surface energy of 8 endings of 5 low-index faces that aren't polar, each in its smallest cell, at chemical potentials midway between those of the film's equilibria with its two neighbouring solids.", "dft": "Plane-wave PAW DFT in our DFT code. Each adsorbed fragment and each step was calculated alone on a slab about 11 to 14 Å wide. Learned potentials proposed poses and paths, and rev-vdW-DF2 gave the structures and the adsorbates' harmonic vibrations. r²SCAN+rVV10, optB88-vdW and RPBE are single points on those. optB88-vdW is close kin to rev-vdW-DF2, so their agreement shows little. RPBE has no dispersion, and can leave a molecule unbound on those structures, which acts as a false barrier to its landing, so its kinetics means little for bulky precursors.", "network": "The steps were listed by rule: the loss of each ligand, the scissions of small fragments, chosen transfers of H and of ligands, and the ways to volatile products. A step outside that list may be faster. A metal complex or silane that any of our cycles doses is taken only in the pose in which it lands, even where a step makes it on the face. Some have a form that is lower by 0.2 to about 2 eV, so such a step can be far too slow.", "rates": "Harmonic transition-state theory, on the adsorbates' own modes less a saddle's lowest, with those under 50 cm⁻¹ raised to that, and ideal gases with their full entropy. There's no tunnelling, and equivalent paths count once. Diffusion and a molecule's landing in its adsorbed state are assumed to have no barrier. An atom joins or leaves a solid, with no barrier, as a bare adatom. On a flat face a lone one usually lies well above the solid, so the last ligand may leave more easily at a real step or island. A metal atom can also do so with one of the face's O, as at a kink, and in a further run with one halogen. Either can give etching, which may or may not be real. Where DFT's layers of a compound film's own elements, or of Al or Zn, gather into islands, atoms also pass straight between those and the solids, which can speed etching as well as growth, though a step's values are a lone adatom's. Other atoms first have to leave theirs.", "simulation": "Our own mean-field rate equations, with 15 sites a nm² and nothing fitted to measurements, ran from the clean face for up to 100 cycles. Residues can go on building up for thousands, so even a growth that isn't marked as still changing may later fall, or stop. By-products never return, one with a metal, Si or B but no C or H leaves no faster than its vapour pressure in that functional allows (where it isn't also a reactant, and the calculated solids and 100 Pa of O2 can make it up; RPBE's is often many powers of ten above the others', and can give false etching), and the face keeps its structure. In a cycle, residues stay on top and block the face, and a solid that their chemical potentials favour is only noted. The precursor was also run by itself, on the steps that all its cycles on this face share, and once more with its metal's carbides, nitrides, oxides and phosphides free to grow and one atomic layer of the film within reach. Any carbon of its own can also become graphite, with no barrier, in a third such run, and in no other. In those three its own O, and its N except on a nitride, are crowded as its other fragments are. No other solid has a surface of its own, so the model can miss the growth of an oxide that ends a real window. The cycles ended sooner only where they repeated exactly, or were very slow to integrate. Any others are marked as still changing if their deposit varied by over 5% plus 0.005 atoms a nm² in the last 30, unless they swing. A swing's mean can depend on the time steps. The metal and each calculated compound of the film's two elements can grow, with no barrier to nucleation or to mixing, though a bare metal atom reaches a compound only through its pure solid, and one atomic layer of the earlier film can react in each cycle, or in the whole of a reactant's run by itself. Many windows rest on that depth. Si or B that nothing takes up stays adsorbed, so its dose limits itself by assumption. Bare foreign adatoms that are under 1e-20 a site name no solid, unless the face also holds islands of them, or bare carbon chains. A gas whose solids weren't calculated is assumed to have another halide's vapour pressure: RuCl3 takes RuI3's and RuF3 takes RhF3's. In rev-vdW-DF2 at 300 °C, 37 pairs of one metal's like chlorides, bromides and iodides, of which at least one was under 100 Pa, differed by a mean 0.8 powers of ten (6% of the free energy of vaporisation), and Mo's and Rh's fluorides by up to 4.", "crowding": "A fragment's binding weakens as in DFT's layers of it, or of one with the same two or more atoms other than H, and steeply beyond the densest, which a small cell can make too sharp for a large ligand. Any other, and NH3, is raised by the layer's spreading pressure times its van der Waals footprint, and if it's volatile by at most its binding. Any attraction in DFT's layers is left out, unless single atoms gather into islands. A gas with a calculated vapour pressure counts as volatile above 1e-4 Pa, a sharp switch that can itself start or stop the growth. Only this cycle's own layers lend their curves, so another cycle on this face may crowd the same fragment differently. A molecule that may lie on top of the layer takes almost no room, so one that evaporates slowly can pile up past a layer. A metal complex's saddle is raised as its reactants are, and any other by the mean of its two sides. There are no hydrogen bonds between unlike species, so NH3 and H2O are hindered too much. In 5678 of our rev-vdW-DF2 calculations of a fragment or a saddle in a layer of another, made after this rule was chosen, the mean rise was 0.52 eV, and 0.80 eV by this rule, whose mean error was 0.50 eV (77% of the rises' mean size). 40% of those layers were of O, CO, Cl or F, and 75% on pure metals. A full layer can jam, since a step's products need their whole size in it, which can give a false lack of growth. Growth can be very sensitive to those sizes: making one residue 7% smaller cut one cycle's a hundredfold, and giving fragments that differ only in H their own sizes, in place of one, moved some onsets by over 200 K, in several functionals alike. The model also assumes that H crowds only H, that bare metal atoms crowd only each other, that a co-reactant's own O, N, halogen, Si, B, Al or Zn species crowd only each other (but for O beside a halide or oxide precursor), and that all the rest crowd each other. In DFT's layers those groups do crowd each other. The assumption stands in for a real layer's defects and for reactions on top of it, so the groups' amounts can add up to more than a real face holds. One further run has a single group."}, "checks_against_measurements": ["This model missed our pass mark against published processes (70% of each outcome right, and temperatures within 50 K, better than guessing their median and 75% in order). So did an earlier version, whose cases guided its changes. It ran at its own doses, on flat faces, and is fitted to no case, but wasn't built blind to any. Growth counted, self-limited or not, at any temperature that the paper tried, unless one foreign solid stayed favoured. The figures are rev-vdW-DF2's. Its new cases are too few for a pass. Of 6 processes that grew the metal, it grew it in 3, but all of those are just old cases with one more dose. In 6 that grew an oxide or a nitride, it grew no metal, but nothing else either. For 7 precursors, its temperatures of decomposition were a mean 219 K from the published ones (42% of the absolute temperature; +162 K with its sign), or 120 K (23%; +40 K) if their carbon can become graphite, against 85 K for guessing their median. Many of the published ones are only upper bounds, and one is disputed. On the old cases, which are no test of the changes, it grew the metal in 19 of the 24 that did (RPBE in 4, and rev-vdW-DF2 in 2 if every adsorbate crowds every other), and wrongly in 3 of the 11 that didn't. It was off by 78 K (16%; +58 K) in 18 lowest reported temperatures of growth, against 47 K for guessing, and by 267 K (50%; +255 K) in 8 of decomposition, or 126 K (24%; +37 K) with graphite, against 86 K. Temperatures outside 50 to 650 °C count as those ends, and without graphite 9 of the 15 precursors didn't decompose below 650 °C. Most of the processes that grew the metal burn the ligands of Ru, Rh or Ir, and none confirms the model's growth from a chloride, or of a silicide or an aluminide.", "Against the tabulated enthalpies of 26 whole reactions of 12 precursors (halides, carbonyls and RuO₄), for each molecule of precursor, the mean absolute error was 1.57 eV (47% of the mean size) in rev-vdW-DF2, 1.59 (47%) in r²SCAN+rVV10, 1.94 (57%) in optB88-vdW and 1.76 (52%) in RPBE. Every one was too far uphill in every method, so the methods' spread doesn't show this error. VASP repeated three of them in all but RPBE, and was a further 0.05 to 0.36 eV uphill (2% to 13% of the error). In rev-vdW-DF2, 93 differences between them of over 0.3 eV (5.1 on average) were 15% off, and 95% had the right sign. So rev-vdW-DF2 missed our pass mark (0.5 eV and 15%). For 3 that burn two precursors' ligands, the mean absolute error was 5.53 eV (8.9% of the mean size) in rev-vdW-DF2, 4.46 (7.1%) in r²SCAN+rVV10, 5.67 (9.1%) in optB88-vdW and 4.88 (7.8%) in RPBE. So rev-vdW-DF2 missed our pass mark (the same).", "Against 15 barriers of small molecules on Ru, Rh, Ir and NiAl, derived from measurements (three are those of functionals that match molecular beams, one of them RPBE), the mean absolute error was 0.41 eV (46% of the mean size) in rev-vdW-DF2, 0.50 (55%) in r²SCAN+rVV10, 0.35 (39%) in optB88-vdW and 0.16 (18%) in RPBE. On average rev-vdW-DF2 put the 7 from the gas 0.56 eV (77%) too low, the 5 splittings on the surface 0.29 eV (31%) too low and the 3 recombinations 0.28 eV (22%) too high. In rev-vdW-DF2, 29 differences between them of over 0.2 eV (0.87 on average) were 58% off, and 86% had the right sign. So rev-vdW-DF2 missed our pass mark (0.2 eV and 25%, with differences under 50% off and 85% right in sign). RPBE met it. Trends between faces are barely tested. No measured case had a halogen, a precursor or a large ligand, or was on Mo or a silicide.", "Against 9 binding energies of H, O and small molecules on Ru, Rh and Ir, derived from measurements, the mean absolute error was 0.33 eV (29% of the mean size) in rev-vdW-DF2, 0.49 (43%) in r²SCAN+rVV10, 0.33 (29%) in optB88-vdW and 0.29 (25%) in RPBE. In rev-vdW-DF2, all of them were too strong. RPBE's error is mostly that of NH₃ and two alkanes, which it binds too weakly or not at all. In rev-vdW-DF2, 7 differences between them of over 0.2 eV (0.61 on average) were 25% off, and 100% had the right sign. So rev-vdW-DF2 missed our pass mark (0.2 eV and 25%, with differences under 50% off and 85% right in sign). Trends between faces are barely tested. No measured case had a halogen, a precursor or a large ligand, or was on Mo or a compound."], "this_network": {"fragments": 67, "steps": {"with a saddle": 81, "with no saddle on their lowest proposed path": 3, "with an estimated top": 6, "dropped, since a fragment of theirs falls apart by itself": 2}, "layers": 11}, "how_steps_are_given": "Each functional's list is the reaction energy and the barrier (electronic, in eV), and log10 of the rate constant per second at 200, 300 and 400 °C. All are for the bare face, and count from reactants that lie apart, so crowding changes them. A rate is the constant times each reactant's coverage, and a landing's is for one site at its dose's pressure. The bonds and the prefactor are rev-vdW-DF2's, and the prefactor goes with the electronic barrier at 300 °C. The lists of fastest steps rank only scissions, chosen transfers and desorption, and not additions or most other reverse steps, which may be faster.", "cycle": {"simulation": "rev-vdW-DF2's at 150 °C", "outcome": "self-limited growth", "its last cycle's balance for each Ru atom, to two figures, without traces but with side reactions, which an endless supply of gas can make huge": "RuH2(PF3)4(g) + 1.4 SiCl4(g) + 1.7 H2(g) → 0.34 Ru2Si3(s) + 0.33 RuSi(s) + 4 PF3(g) + 5.4 HCl(g)", "route": "One closed route along that cycle's net flows, for one unit of Ru2Si3. Others run beside it, so its net reaction needn't be the balance.", "net": {"reaction": "2 RuH2(PF3)4(g) + 3 SiCl4(g) + 4 H2(g) → Ru2Si3(s) + 8 PF3(g) + 12 HCl(g)", "electronic energy, and free energy at 200, 300 and 400 °C with each gas at 1 bar, in eV": {"rev-vdW-DF2": [10.12, 1.37, -0.33, -2.0], "r²SCAN+rVV10": [12.67, 3.92, 2.22, 0.54], "optB88-vdW": [10.87, 2.12, 0.42, -1.26], "RPBE": [8.59, -0.15, -1.85, -3.53]}, "agreement": "The functionals disagree on the sign at 300 °C, where they differ by up to 4.07 eV, or 338% of its mean size.", "by_other_methods": {"about": "Enthalpy at 298 K, partly from measurement. The gases and the solid's free atoms are in each method, in Gaussians, with rev-vdW-DF2's vibrations. The atoms condense by their elements' measured enthalpies of sublimation (CRC Handbook, 2000), and a compound forms from its elements in rev-vdW-DF2. It has no spin–orbit coupling, whose lowering of a heavy atom would put deposition further downhill. No rate or simulation uses it. Against the tabulated enthalpies of 12 reductions of gaseous halides and oxides by H₂, the mean absolute error was 0.46 eV (20% of the mean size) in ωB97M-V, 0.55 (23%) in ωB97M(2) and 0.35 (15%) in CCSD(T). So ωB97M-V missed our pass mark (0.5 eV and 15%). On the 26 reactions by which the slabs' methods were checked, the mean absolute error was 0.72 eV (21% of the mean size) in ωB97M-V, 0.85 (25%) in ωB97M(2) and 0.32 (9.4%) in CCSD(T). On the 3 that burn ligands, the mean absolute error was 1.68 eV (2.7% of the mean size) in ωB97M-V, 1.68 (2.7%) in ωB97M(2) and 0.32 (2.1%) in CCSD(T) (on the 1 that gave a value). No scored case had Rh or Ir.", "enthalpy_at_25_°C_eV": {"CCSD(T)": 10.16, "ωB97M-V": 9.97, "ωB97M(2)": 10.97}}}, "doses": [{"dose": "RuH2(PF3)4", "sum": "2 RuH2(PF3)4(g) → 2 Ru(PF3)2* + 4 PF3(g) + 2 H2(g)", "steps": [{"step": "RuH2(PF3)4(g) → RuH2(PF3)4*", "times": "2", "rev-vdW-DF2": [-0.84, 0.0, 3.6, 3.5, 3.5], "r²SCAN+rVV10": [-1.14, 0.0, 3.6, 3.5, 3.5], "optB88-vdW": [-0.97, 0.0, 3.6, 3.5, 3.5], "RPBE": [0.96, 0.96, -12.5, -10.6, -9.2]}, {"step": "RuH2(PF3)4* → RuH2(PF3)3* + PF3*", "times": "2", "rev-vdW-DF2": [-2.18, 0.16, 11.4, 11.7, 11.9], "r²SCAN+rVV10": [-2.22, 0.23, 10.7, 11.1, 11.4], "optB88-vdW": [-2.11, 0.16, 11.4, 11.7, 11.9], "RPBE": [-2.24, 0.25, 10.4, 10.9, 11.2], "bonds_at_the_saddle": "Ru–P 2.96 Å", "log10_prefactor": 13.1}, {"step": "RuH2(PF3)3* → RuH(PF3)3* + H*", "times": "2", "rev-vdW-DF2": [-0.28, 0.36, 9.7, 10.3, 10.8], "r²SCAN+rVV10": [-0.41, 0.3, 10.3, 10.8, 11.2], "optB88-vdW": [-0.23, 0.41, 9.1, 9.9, 10.4], "RPBE": [-0.09, 0.48, 8.3, 9.2, 9.8], "bonds_at_the_saddle": "Ru–H 2.24 Å", "log10_prefactor": 13.4}, {"step": "RuH(PF3)3* → RuH(PF3)2* + PF3*", "times": "2", "rev-vdW-DF2": [-0.08, 0.85, 3.4, 5.0, 6.1], "r²SCAN+rVV10": [-0.06, 0.99, 1.9, 3.7, 5.0], "optB88-vdW": [-0.04, 0.82, 3.7, 5.3, 6.3], "RPBE": [-0.16, 0.93, 2.6, 4.3, 5.5], "bonds_at_the_saddle": "Ru–P 2.47 Å", "log10_prefactor": 12.5}, {"step": "RuH(PF3)2* → Ru(PF3)2* + H*", "times": "2", "rev-vdW-DF2": [0.27, 0.59, 7.4, 8.4, 9.2], "r²SCAN+rVV10": [0.31, 0.66, 6.6, 7.8, 8.6], "optB88-vdW": [0.25, 7.2, 8.3, 9.0], "RPBE": [0.31, 0.62, 7.1, 8.2, 8.9], "bonds_at_the_saddle": "Ru–H 2.87 Å", "log10_prefactor": 13.6}, {"step": "PF3* → PF3(g)", "times": "4", "rev-vdW-DF2": [1.55, 1.55, 1.0, 3.7, 5.5], "r²SCAN+rVV10": [1.89, 1.89, -2.5, 0.8, 3.1], "optB88-vdW": [1.53, 1.53, 1.3, 3.9, 5.7], "RPBE": [0.98, 0.98, 7.2, 8.8, 9.9], "log10_prefactor": 17.4}, {"step": "2 H* → H2*", "times": "2", "rev-vdW-DF2": [0.1, 0.2, 10.9, 11.2, 11.5], "r²SCAN+rVV10": [0.07, 0.17, 11.2, 11.5, 11.7], "optB88-vdW": [0.12, 0.24, 10.4, 10.8, 11.2], "RPBE": [0.05, 0.16, 11.3, 11.6, 11.8], "bonds_at_the_saddle": "H–H 1.32 Å", "log10_prefactor": 12.9}, {"step": "H2* → H2(g)", "times": "2", "rev-vdW-DF2": [0.35, 0.35, 11.5, 12.1, 12.4], "r²SCAN+rVV10": [0.48, 0.48, 10.1, 10.9, 11.4], "optB88-vdW": [0.26, 0.26, 12.5, 12.8, 13.1], "RPBE": [0.13, 0.13, 13.0, 13.1, 13.1], "log10_prefactor": 15.1}]}, {"dose": "SiCl4", "sum": "3/2 Ru2Si3(s) + 3 SiCl4(g) → 3 RuSi(s) + 3 SiCl3* + 3/2 SiCl2*", "steps": [{"step": "SiCl4(g) → SiCl4*", "times": "3", "rev-vdW-DF2": [-0.42, 0.0, 4.8, 4.8, 4.7], "r²SCAN+rVV10": [-0.52, 0.0, 4.8, 4.8, 4.7], "optB88-vdW": [-0.51, 0.0, 4.8, 4.8, 4.7], "RPBE": [0.4, 0.4, -2.8, -1.8, -1.0]}, {"step": "SiCl4* → SiCl3* + Cl*", "times": "3", "note": "Its top is the highest of several saddles.", "rev-vdW-DF2": [-1.08, 0.64, 5.7, 6.9, 7.7], "r²SCAN+rVV10": [-1.01, 0.72, 4.8, 6.1, 7.1], "optB88-vdW": [-0.97, 0.72, 4.8, 6.1, 7.0], "RPBE": [1.11, 0.7, 2.7, 4.1], "bonds_at_the_saddle": "Si–Cl 2.15 Å", "log10_prefactor": 12.5}, {"step": "Ru2Si3(s) → 2 RuSi(s) + Si*", "times": "3/2", "reaction_energy_eV": {"rev-vdW-DF2": 0.74, "r²SCAN+rVV10": 0.75, "optB88-vdW": 0.87, "RPBE": 0.83}}, {"step": "Cl* + Si* → SiCl*", "times": "3/2", "rev-vdW-DF2": [-0.71, 0.11, 11.0, 11.2, 11.4], "r²SCAN+rVV10": [-0.86, 0.13, 10.8, 11.1, 11.2], "optB88-vdW": [-0.72, 0.08, 11.3, 11.5, 11.6], "RPBE": [-1.0, 0.05, 11.7, 11.8, 11.8], "bonds_at_the_saddle": "Si–Cl 2.49 Å", "log10_prefactor": 12.2}, {"step": "SiCl* + Cl* → SiCl2*", "times": "3/2", "rev-vdW-DF2": [-0.42, 0.13, 10.8, 11.0, 11.2], "r²SCAN+rVV10": [-0.42, 0.17, 10.4, 10.7, 10.9], "optB88-vdW": [-0.49, 0.09, 11.2, 11.4, 11.5], "RPBE": [-0.52, 0.13, 10.8, 11.0, 11.2], "bonds_at_the_saddle": "Si–Cl 2.58 Å", "log10_prefactor": 12.2}]}, {"dose": "H2", "sum": "3 RuSi(s) + 2 Ru(PF3)2* + 3 SiCl3* + 3/2 SiCl2* + 6 H2(g) → 5/2 Ru2Si3(s) + 4 PF3(g) + 12 HCl(g)", "steps": [{"step": "SiCl3* → SiCl2* + Cl*", "times": "3", "rev-vdW-DF2": [0.38, 0.8, 4.7, 6.2, 7.2], "r²SCAN+rVV10": [0.47, 0.9, 3.7, 5.3, 6.5], "optB88-vdW": [0.44, 0.8, 4.7, 6.2, 7.3], "RPBE": [0.43, 0.81, 4.7, 6.2, 7.2], "bonds_at_the_saddle": "Si–Cl 4.38 Å", "log10_prefactor": 13.2}, {"step": "SiCl2* → SiCl* + Cl*", "times": "9/2", "rev-vdW-DF2": [0.42, 0.55, 6.7, 7.8, 8.5], "r²SCAN+rVV10": [0.42, 0.59, 6.4, 7.5, 8.2], "optB88-vdW": [0.49, 0.58, 6.4, 7.5, 8.2], "RPBE": [0.52, 0.65, 5.6, 6.9, 7.7], "bonds_at_the_saddle": "Si–Cl 2.58 Å", "log10_prefactor": 12.6}, {"step": "H2(g) → H2*", "times": "6", "rev-vdW-DF2": [-0.35, 0.0, 5.8, 5.7, 5.7], "r²SCAN+rVV10": [-0.48, 0.0, 5.8, 5.7, 5.7], "optB88-vdW": [-0.26, 0.0, 5.8, 5.7, 5.7], "RPBE": [-0.13, 0.0, 4.9, 4.8, 4.8]}, {"step": "SiCl* → Cl* + Si*", "times": "9/2", "rev-vdW-DF2": [0.71, 0.82, 3.9, 5.4, 6.5], "r²SCAN+rVV10": [0.86, 0.99, 2.1, 4.0, 5.2], "optB88-vdW": [0.72, 0.79, 4.2, 5.7, 6.7], "RPBE": [1.0, 1.05, 1.4, 3.4, 4.7], "bonds_at_the_saddle": "Si–Cl 2.49 Å", "log10_prefactor": 12.6}, {"step": "2 RuSi(s) + Si* → Ru2Si3(s)", "times": "3/2", "reaction_energy_eV": {"rev-vdW-DF2": -0.74, "r²SCAN+rVV10": -0.75, "optB88-vdW": -0.87, "RPBE": -0.83}}, {"step": "H2* → 2 H*", "times": "6", "rev-vdW-DF2": [-0.1, 0.09, 12.7, 12.8, 12.8], "r²SCAN+rVV10": [-0.07, 0.09, 12.7, 12.8, 12.8], "optB88-vdW": [-0.12, 0.12, 12.4, 12.5, 12.6], "RPBE": [-0.05, 0.1, 12.6, 12.7, 12.8], "bonds_at_the_saddle": "H–H 1.32 Å", "log10_prefactor": 13.6}, {"step": "Ru(PF3)2* + H* → RuH(PF3)2*", "times": "2", "rev-vdW-DF2": [-0.27, 0.32, 9.7, 10.2, 10.6], "r²SCAN+rVV10": [-0.31, 0.35, 9.4, 9.9, 10.4], "optB88-vdW": [-0.25, 0.35, 9.3, 9.9, 10.3], "RPBE": [-0.31, 0.31, 9.8, 10.3, 10.7], "bonds_at_the_saddle": "Ru–H 2.87 Å", "log10_prefactor": 13.0}, {"step": "RuH(PF3)2* → RuH(PF3)* + PF3*", "times": "2", "rev-vdW-DF2": [0.09, 0.99, 2.3, 4.1, 5.4], "r²SCAN+rVV10": [0.11, 1.15, 0.6, 2.7, 4.2], "optB88-vdW": [0.11, 0.97, 2.6, 4.4, 5.6], "RPBE": [0.09, 1.17, 0.4, 2.6, 4.1], "bonds_at_the_saddle": "Ru–P 2.47 Å", "log10_prefactor": 12.9}, {"step": "PF3* → PF3(g)", "times": "4", "values": "as above"}, {"step": "RuH(PF3)* + H* → RuH2(PF3)*", "times": "2", "rev-vdW-DF2": [-0.2, 0.31, 9.8, 10.3, 10.6], "r²SCAN+rVV10": [-0.23, 0.36, 9.3, 9.8, 10.3], "optB88-vdW": [-0.19, 0.33, 9.6, 10.1, 10.5], "RPBE": [-0.24, 0.34, 9.4, 10.0, 10.4], "bonds_at_the_saddle": "Ru–H 2.10 Å", "log10_prefactor": 13.0}, {"step": "RuH2(PF3)* → RuH2* + PF3*", "times": "2", "note": "Its lowest proposed path had no saddle. Any further barrier is the height of a pose on that path over the lowest one.", "rev-vdW-DF2": [0.16, 6.7, 8.0, 8.8], "r²SCAN+rVV10": [0.2, 0.63, 6.5, 7.8, 8.7], "optB88-vdW": [0.18, 0.6, 6.8, 8.1, 8.9], "RPBE": [0.29, 0.78, 4.9, 6.5, 7.6], "log10_prefactor": 13.3}, {"step": "RuH2* → RuH* + H*", "times": "2", "rev-vdW-DF2": [0.4, 0.51, 8.0, 8.9, 9.5], "r²SCAN+rVV10": [0.43, 0.55, 7.6, 8.6, 9.3], "optB88-vdW": [0.39, 0.51, 8.0, 8.9, 9.5], "RPBE": [0.38, 0.51, 7.9, 8.9, 9.5], "bonds_at_the_saddle": "Ru–H 2.45 Å", "log10_prefactor": 13.4}, {"step": "RuH* → Ru* + H*", "times": "2", "rev-vdW-DF2": [0.25, 0.46, 8.7, 9.4, 10.0], "r²SCAN+rVV10": [0.07, 0.35, 9.9, 10.5, 10.9], "optB88-vdW": [0.24, 0.47, 8.6, 9.4, 10.0], "RPBE": [0.23, 0.47, 8.6, 9.4, 9.9], "bonds_at_the_saddle": "Ru–H 2.03 Å", "log10_prefactor": 13.5}, {"step": "Cl* + H* → HCl*", "times": "12", "rev-vdW-DF2": [0.74, 0.8, 4.9, 6.3, 7.3], "r²SCAN+rVV10": [0.75, 0.88, 4.0, 5.6, 6.6], "optB88-vdW": [0.72, 0.8, 4.8, 6.2, 7.2], "RPBE": [0.59, 0.74, 5.5, 6.8, 7.7], "bonds_at_the_saddle": "Cl–H 1.51 Å", "log10_prefactor": 13.3}, {"step": "HCl* → HCl(g)", "times": "12", "rev-vdW-DF2": [0.25, 0.25, 11.9, 12.2, 12.4], "r²SCAN+rVV10": [0.33, 0.33, 11.1, 11.6, 11.9], "optB88-vdW": [0.25, 0.25, 11.9, 12.2, 12.4], "RPBE": [-0.18, 0.0, 13.0, 13.1, 13.1], "log10_prefactor": 14.5}, {"step": "Ru* → Ru(s)", "times": "2", "reaction_energy_eV": {"rev-vdW-DF2": -1.86, "r²SCAN+rVV10": -1.65, "optB88-vdW": -1.77, "RPBE": -1.63}}, {"step": "2/3 Ru(s) + Si* → 1/3 Ru2Si3(s)", "times": "3", "reaction_energy_eV": {"rev-vdW-DF2": -1.12, "r²SCAN+rVV10": -1.31, "optB88-vdW": -1.09, "RPBE": -1.26}}]}]}, "competing_reactions": {"fastest_steps_of_each_reactant_and_ligand": {"RuH2(PF3)4*": [{"step": "RuH2(PF3)4* → RuH2(PF3)3* + PF3*", "values": "as above"}, {"step": "RuH2(PF3)4* → RuH2(PF3)4(g)", "rev-vdW-DF2": [0.84, 0.84, 10.0, 11.5, 12.5], "r²SCAN+rVV10": [1.14, 1.14, 6.7, 8.8, 10.2], "optB88-vdW": [0.97, 0.97, 8.6, 10.3, 11.5], "RPBE": [-0.96, 0.0, 13.0, 13.1, 13.1], "log10_prefactor": 18.8}, {"step": "RuH2(PF3)4* → RuH(PF3)4* + H*", "rev-vdW-DF2": [-0.16, 0.25, 10.2, 10.6, 11.0], "r²SCAN+rVV10": [-0.18, 0.26, 10.0, 10.5, 10.9], "optB88-vdW": [-0.15, 0.28, 9.8, 10.4, 10.7], "RPBE": [-0.06, 0.34, 9.1, 9.8, 10.2], "bonds_at_the_saddle": "Ru–H 2.68 Å", "log10_prefactor": 12.8}], "SiCl4*": [{"step": "SiCl4* → SiCl4(g)", "rev-vdW-DF2": [0.42, 0.42, 11.8, 12.4, 12.8], "r²SCAN+rVV10": [0.52, 0.52, 10.7, 11.4, 11.9], "optB88-vdW": [0.51, 0.51, 10.8, 11.6, 12.1], "RPBE": [-0.4, 0.0, 13.0, 13.1, 13.1], "log10_prefactor": 16.0}, {"step": "SiCl4* → SiCl3* + Cl*", "values": "as above"}], "H2*": [{"step": "H2* → 2 H*", "values": "as above"}, {"step": "H2* → H2(g)", "values": "as above"}], "PF3*": [{"step": "PF3* → PF3(g)", "values": "as above"}, {"step": "PF3* → PF2* + F*", "rev-vdW-DF2": [0.01, 1.15, 0.7, 2.8, 4.3], "r²SCAN+rVV10": [0.16, 1.37, -1.5, 1.0, 2.7], "optB88-vdW": [-0.08, 1.08, 1.5, 3.5, 4.9], "RPBE": [0.04, 1.24, -0.2, 2.1, 3.7], "log10_prefactor": 13.0}]}, "the_precursor_alone": {"about": "One dose and purge of the precursor on the clean face at 400 °C, in rev-vdW-DF2's simulation.", "gases_given_off_less_taken_up_per_nm2": {"PF3(g)": 390, "RuH2(PF3)4(g)": -99, "H2(g)": 98, "SiHF3(g)": 2.1, "SiF4(g)": 2.1, "SiF2(g)": 0.015}, "left_on_each_nm2": {"P*": 4.8}, "one_of_its_routes": "RuH2(PF3)4(g) → Ru(s) + 4 PF3(g) + H2(g)", "steps": [{"step": "RuH2(PF3)4(g) → RuH2(PF3)4*", "values": "as above"}, {"step": "RuH2(PF3)4* → RuH2(PF3)3* + PF3*", "values": "as above"}, {"step": "RuH2(PF3)3* → RuH(PF3)3* + H*", "values": "as above"}, {"step": "RuH(PF3)3* → Ru(PF3)3* + H*", "rev-vdW-DF2": [0.12, 3.3, 5.2, 6.5], "r²SCAN+rVV10": [0.11, 1.09, 3.0, 4.9, 6.3], "optB88-vdW": [0.12, 1.08, 3.1, 5.0, 6.4], "RPBE": [0.11, 1.0, 4.0, 5.7, 7.0], "bonds_at_the_saddle": "Ru–H 4.34 Å", "log10_prefactor": 14.5}, {"step": "Ru(PF3)3* → Ru(PF3)2* + PF3*", "rev-vdW-DF2": [0.07, 0.92, 2.8, 4.5, 5.7], "r²SCAN+rVV10": [0.14, 1.13, 0.6, 2.7, 4.1], "optB88-vdW": [0.09, 0.87, 3.3, 4.9, 6.1], "RPBE": [0.04, 1.04, 1.5, 3.4, 4.8], "bonds_at_the_saddle": "Ru–P 2.49 Å", "log10_prefactor": 12.6}, {"step": "Ru(PF3)2* → Ru(PF3)* + PF3*", "rev-vdW-DF2": [0.31, -0.7, 1.7, 3.3], "r²SCAN+rVV10": [0.34, 1.45, -2.7, 0.0, 1.9], "optB88-vdW": [0.34, 1.25, -0.4, 1.9, 3.5], "RPBE": [0.26, 1.26, -0.6, 1.8, 3.4], "bonds_at_the_saddle": "Ru–F 3.44 Å", "log10_prefactor": 12.8}, {"step": "Ru(PF3)* → Ru* + PF3*", "rev-vdW-DF2": [0.12, 1.0, 1.3, 3.2, 4.5], "r²SCAN+rVV10": [-0.06, 0.88, 2.6, 4.2, 5.4], "optB88-vdW": [0.14, 0.91, 2.2, 3.9, 5.1], "RPBE": [0.18, 1.32, -2.2, 0.3, 2.0], "bonds_at_the_saddle": "Ru–P 3.15 Å", "log10_prefactor": 11.9}, {"step": "PF3* → PF3(g)", "times": "4", "values": "as above"}, {"step": "2 H* → H2*", "values": "as above"}, {"step": "H2* → H2(g)", "values": "as above"}, {"step": "Ru* → Ru(s)", "values": "as above"}]}, "by_thermodynamics": {"about": "Each reactant's most favourable overall reaction by itself or with the film, whatever its rate, among the calculated solids and this network's gases, by rev-vdW-DF2's free energy at 300 °C.", "RuH2(PF3)4": {"reaction": "3 RuSi(s) + RuH2(PF3)4(g) → 4 RuP(s) + 3 SiF4(g) + H2(g)", "electronic energy, and free energy at 200, 300 and 400 °C with each gas at 1 bar, in eV": {"rev-vdW-DF2": [-8.79, -10.88, -11.28, -11.67], "r²SCAN+rVV10": [-8.93, -11.02, -11.42, -11.82], "optB88-vdW": [-9.21, -11.3, -11.7, -12.09], "RPBE": [-8.19, -10.28, -10.68, -11.07]}, "agreement": "The functionals agree on the sign at 300 °C, where they differ by up to 1.02 eV, or 9% of its mean size."}, "SiCl4": "none", "H2": "none"}, "decomposition_in_the_gas": {"method": "Single points in Gaussian bases in our DFT code, on PBE0-D3(BJ) structures, for the single steps that a search with the learned potential OrbMol-v2 found likeliest. Saddles have transition-state theory's rates, and bonds that break without one a ceiling, from rejoining at every collision. The rates are for 10 Pa of the vapour in 100 Pa of N2, and are forward ones alone, so less is lost where the products rejoin. Surfaces, chains and routes of several steps aren't counted, and can be far faster. Against 5 measured rates of silanes' and aluminium alkyls' eliminations at high pressure, the rates were off by a mean factor of 18.1 in ωB97M-V, 19.8 in PBE0-D3(BJ) and 86.0 in r²SCAN-D4. As free-energy barriers, in ωB97M-V, 8 differences between them of over 0.2 eV (0.68 on average) were 29% off, and 100% had the right sign. So ωB97M-V missed our pass mark (tenfold, with differences under 50% off and 85% right in sign). No transition metal's rate was checked, nor the slowing at low pressure. These rates aren't in the simulation.", "RuH2(PF3)4": {"fastest_at_400_°C": "RuH2(PF3)4 → RuH2(PF3)3 + PF3", "log10 of a ceiling on the calculated channels' forward rate per second at 200, 300 and 400 °C": {"ωB97M-V": [-0.7, 2.8, 5.2], "PBE0-D3(BJ)": [-0.5, 2.6, 4.9], "r²SCAN-D4": [-0.1, 2.9, 5.0], "ωB97M(2)": [-1.4, 1.9, 4.3], "CCSD(T)": [-1.1, 2.2, 4.7]}}, "SiCl4": {"fastest_at_400_°C": "SiCl4 → SiCl3 + Cl", "log10 of a ceiling on the calculated channels' forward rate per second at 200, 300 and 400 °C": {"ωB97M-V": [-33.7, -25.2, -19.3], "PBE0-D3(BJ)": [-31.8, -23.6, -18.0], "r²SCAN-D4": [-31.6, -23.5, -17.9], "ωB97M(2)": [-33.3, -24.9, -19.1], "CCSD(T)": [-32.7, -24.4, -18.6]}}, "H2": {"fastest_at_400_°C": "H2 → 2 H", "log10 of a ceiling on the calculated channels' forward rate per second at 200, 300 and 400 °C": {"ωB97M-V": [-39.8, -31.6, -25.8], "PBE0-D3(BJ)": [-38.0, -30.1, -24.5], "r²SCAN-D4": [-39.4, -31.3, -25.6], "ωB97M(2)": [-39.8, -31.6, -25.8], "CCSD(T)": [-40.2, -31.9, -26.1]}}}}, "simulated_growth": {"about": "Simulated every 25 °C. Growth is the metal's atoms a nm² in the last cycle, and counts from 0.15. It's unlimited, as in chemical vapour deposition, if it's over 30 or if a dose of the precursor by itself still deposits over a quarter as much after 200 to 1,900 s of it, on the shared steps, which lack any traps or routes that this cycle's add. That deposit may then still be changing, by tenfold or more. What one reactant deposits otherwise is named at about that share, and etching is a net loss of the metal. Such rates assume an endless supply of gas. Self-limited growth needn't be saturated, since the cycle may clear the residues that stop a reactant by itself. A window is where growth is self-limited, the metal's share of the deposit is within 9 at.% of the film's, the precursor doesn't go on depositing with its residues, and no foreign solid is named. One is named only if it's favoured at the end of every dose (in unlimited growth, of the precursor's), among the elements and the incomplete set of compounds, nearly all binary, that were calculated. The face also has to hold over one atom a nm² of each of its foreign elements, even if only in whole ligands, so a solid may be favoured within a window too. Of several, the one that gains most for each of its atoms is named, though another may be more stable. Wherever growth passed those tests as self-limited, up to five cycles were also run with the precursor's dose 100 times as long, and likewise with that of any co-reactant with Al or Zn. The precursor's part of a deposit is its metal, and that co-reactant's is all the rest. Unless that part was then under 4.5 atoms a nm², or under 7.5 times the usual growth, whole runs followed with the dose 10 and 100 times as long, and one that swings gives its mean. A rise from one length to the next is steep if each usual dose's length adds over 0.15 atoms a nm², and over a quarter of the usual growth. Growth doesn't count as self-limited where that part passes 45 atoms a nm² (80 for the precursor on a metal, with a co-reactant of Si or B, or with one of Al or Zn where the precursor alone deposits under 0.15) with or after a steep rise, even if it then levels off. Where the hundredfold dose gave under 45, but over 13.5 and over 22.5 times the usual growth, a dose 1,000 times as long was run too, which counts only if its own rise is steep. All those runs start from the clean face, which a longer dose can poison sooner, so a rise can be missed. The amounts are given up to 400 °C, and not for the further runs. All four functionals put every checked deposition from a halide, a carbonyl or RuO4 too far uphill, by about half of its enthalpy's mean size, so a lack of growth, or etching, may be false even where they agree.", "doubt": "Any metal from the precursor by itself grows at this compound face's rates, though it would soon cover the face, so such growth may be false. It counts as the film because the whole deposit is within 9 at.% of its composition. Growth counts as self-limited at 300 to 475 °C in rev-vdW-DF2; 275 to 375 °C in optB88-vdW, though it's unlimited at a lower temperature. Only thresholds tell the two apart, so it may still rise in step with the dose. Whether rev-vdW-DF2 has a window rests on which adsorbates are assumed to crowd each other.", "rev-vdW-DF2": {"outcomes": {"50 °C": "no growth of RuSi", "75 to 100 °C": "self-limited growth, off the film's composition, with solid RuP favoured", "125 °C": "self-limited growth, with solid RuP favoured", "150 °C": "self-limited growth", "175 to 200 °C": "unlimited growth, off the film's composition", "225 to 250 °C": "unlimited growth, off the film's composition, with solid RuP favoured", "275 °C": "unlimited growth, with solid RuP favoured; the precursor by itself deposits more if its residues can form Ru2P", "300 °C": "self-limited growth, with solid RuP favoured; the precursor by itself deposits more if its residues can form Ru2P", "325 to 475 °C": "self-limited growth, off the film's composition, with solid RuP favoured; the precursor by itself deposits more if its residues can form Ru2P", "500 °C": "growth, off the film's composition, with solid RuP favoured; the deposit rises steeply with a longer dose of RuH2(PF3)4, to several layers; the precursor by itself deposits more if its residues can form Ru2P", "525 to 650 °C": "unlimited growth, off the film's composition, with solid RuP favoured; the precursor by itself deposits more if its residues can form Ru2P"}, "°C": [100, 200, 250, 300, 350, 400], "Ru in a cycle": [1.2, 3.0, 4.7], "Si in a cycle": [0.066], "Ru from the precursor alone": [0, 0.11, 0.11], "the same if its residues can form solids": [0, 1.2, 4.0, 11, 20], "atoms a nm² in a cycle with longer doses of RuH2(PF3)4": {"150 °C, where a longer dose's amounts are still changing": {"times as long": [10, 100], "Ru": [0.74, 1.9], "Si": [0.81]}, "300 °C": {"times as long": [10, 100], "Ru": [5.8, 23]}, "325 °C": {"times as long": [10, 100], "Ru": [28]}, "350 °C": {"times as long": [10, 100], "Ru": [3.0, 9.8, 34]}, "375 °C": {"times as long": [10, 100], "Ru": [3.8, 12, 38]}, "400 °C": {"times as long": [10, 100], "Ru": [4.7, 13, 42], "Si": [0.98]}}, "still_changing_in_the_last_cycle": "100 to 275 °C", "at_50_°C_where_the_cycles_give_no_growth": {"left_on_each_nm2": {"Ru(PF3)3*": 0.31, "Cl*": 0.1}}}, "r²SCAN+rVV10": {"outcomes": {"50 °C": "no growth of RuSi", "75 to 100 °C": "no growth of RuSi, with solid RuP favoured", "125 °C": "self-limited growth, with solid RuP favoured", "150 °C": "self-limited growth, off the film's composition, with solid RuP favoured", "175 °C": "self-limited growth", "200 °C": "self-limited growth, off the film's composition", "225 to 275 °C": "unlimited growth, off the film's composition", "300 °C": "unlimited growth, with solid RuP favoured", "325 °C": "unlimited growth, off the film's composition, with solid RuP favoured", "350 °C": "unlimited growth, off the film's composition, with solid RuP favoured; the precursor by itself deposits more if its residues can form Ru2P", "375 to 575 °C": "growth, off the film's composition, with solid RuP favoured; the deposit rises steeply with a longer dose of RuH2(PF3)4, to several layers; the precursor by itself deposits more if its residues can form Ru2P", "600 to 650 °C": "unlimited growth, off the film's composition, with solid RuP favoured; the precursor by itself deposits more if its residues can form Ru2P"}, "°C": [100, 200, 250, 300, 350, 400], "Ru in a cycle": [0.042, 0.92], "Si in a cycle": [0.032, 0.51], "Ru from the precursor alone": [0, 0, 0.91], "the same if its residues can form solids": [0, 0], "atoms a nm² in a cycle with longer doses of RuH2(PF3)4": {"375 °C": {"times as long": [10, 100], "Ru": [27, 86], "Si": [0.98]}, "400 °C, where a longer dose's amounts are still changing": {"times as long": [10, 100], "Ru": [33, 2800]}}, "still_changing_in_the_last_cycle": "175 to 325 °C", "at_100_°C_where_the_cycles_give_no_growth": {"left_on_each_nm2": {"SiCl3*": 2.6, "Ru(PF3)2*": 1.2, "Ru(PF3)3*": 0.98, "PF3*": 0.071}}}, "optB88-vdW": {"outcomes": {"50 °C": "no growth of RuSi, with solid RuP2 favoured", "75 to 125 °C": "self-limited growth, off the film's composition, with solid RuP favoured", "150 °C": "unlimited growth, with solid RuP2 favoured", "175 to 200 °C": "unlimited growth, off the film's composition, with solid RuP2 favoured", "225 to 250 °C": "unlimited growth, off the film's composition, with solid RuP favoured", "275 to 325 °C": "self-limited growth, off the film's composition, with solid RuP favoured", "350 to 375 °C": "self-limited growth, off the film's composition, with solid RuP favoured; the precursor by itself deposits more if its residues can form RuP", "400 to 450 °C": "growth, off the film's composition, with solid RuP favoured; the deposit rises steeply with a longer dose of RuH2(PF3)4, to several layers; the precursor by itself deposits more if its residues can form RuP", "475 to 650 °C": "unlimited growth, off the film's composition, with solid RuP favoured; the precursor by itself deposits more if its residues can form RuP"}, "°C": [100, 200, 250, 300, 350, 400], "Ru in a cycle": [0.68, 8.2, 13, 16], "Si in a cycle": [0.029, 1.4, 1.7, 1.7, 1.2], "Ru from the precursor alone": [0], "the same if its residues can form solids": [0, 0.44, 13], "atoms a nm² in a cycle with longer doses of RuH2(PF3)4": {"275 °C": {"times as long": [10, 100], "Ru": [58], "Si": [1.6, 1.6, 1.6]}, "300 °C": {"times as long": [10, 100], "Ru": [8.2, 22, 76], "Si": [1.7, 1.7, 1.7]}, "400 °C": {"times as long": [10, 100], "Ru": [16, 51, 1400], "Si": [1.2, 1.2]}}, "still_changing_in_the_last_cycle": "100 to 250 °C", "at_50_°C_where_the_cycles_give_no_growth": {"left_on_each_nm2": {"Ru(PF3)2*": 2.6, "Cl*": 0.089}, "most_limiting_step": "RuH(PF3)2* → RuH(PF3)* + PF3*, in the dose and purge of H2. Its barrier on the bare face is 0.97 eV. Made ten times faster both ways, it raises the growth a few cycles later from 4.3e-05 to 0.00029, the most of 3 tried that pile up no residue. Over the last 20 of 200 more cycles the mean growth is 0.00049 with that haste, and 4.7e-05 without."}}, "RPBE": {"outcomes": {"50 to 650 °C": "no growth of RuSi"}, "°C": [100, 200, 250, 300, 350, 400], "Ru in a cycle": [0, 0, 0, 0, 0, 0, 0], "Si in a cycle": [0, 0, 0, 0, 0, 0, 0], "Ru from the precursor alone": [0, 0, 0, 0, 0, 0, 0], "at_400_°C_where_the_cycles_give_no_growth": {"left_on_each_nm2": {}}}, "rev-vdW-DF2, if every adsorbate crowds every other": {"50 °C": "no growth of RuSi, with solid RuP favoured", "75 to 125 °C": "self-limited growth, off the film's composition, with solid RuP favoured", "150 °C": "self-limited growth, off the film's composition", "175 to 250 °C": "unlimited growth, off the film's composition, with solid RuP favoured", "275 °C": "unlimited growth, off the film's composition, with solid RuP favoured; the precursor by itself deposits more if its residues can form Ru2P", "300 to 500 °C": "growth, off the film's composition, with solid RuP favoured; the deposit rises steeply with a longer dose of RuH2(PF3)4, to several layers; the precursor by itself deposits more if its residues can form Ru2P", "525 to 650 °C": "unlimited growth, off the film's composition, with solid RuP favoured; the precursor by itself deposits more if its residues can form Ru2P"}, "rev-vdW-DF2, if a metal atom can join or leave the film with one halogen, as at a kink": {"50 °C": "no growth of RuSi", "75 to 100 °C": "self-limited growth, off the film's composition, with solid RuP favoured", "125 °C": "self-limited growth, with solid RuP favoured", "150 °C": "self-limited growth", "175 to 200 °C": "unlimited growth, off the film's composition", "225 to 250 °C": "unlimited growth, off the film's composition, with solid RuP favoured", "275 °C": "unlimited growth, with solid RuP favoured; the precursor by itself deposits more if its residues can form Ru2P", "300 °C": "self-limited growth, with solid RuP favoured; the precursor by itself deposits more if its residues can form Ru2P", "325 to 475 °C": "self-limited growth, off the film's composition, with solid RuP favoured; the precursor by itself deposits more if its residues can form Ru2P", "500 °C": "growth, off the film's composition, with solid RuP favoured; the deposit rises steeply with a longer dose of RuH2(PF3)4, to several layers; the precursor by itself deposits more if its residues can form Ru2P", "525 to 650 °C": "unlimited growth, off the film's composition, with solid RuP favoured; the precursor by itself deposits more if its residues can form Ru2P"}}, "one_simulated_cycle": {"about": "Only the largest amounts are given.", "doses": [{"dose": "RuH2(PF3)4", "left_after_its_purge": {"P*": 5.2, "Ru(PF3)2*": 0.46, "SiClF2*": 0.31, "SiCl2F*": 0.11, "SiCl3*": 0.084, "SiCl2*": 0.052}, "change_in_solids": {"RuSi(s)": 0.058}}, {"dose": "SiCl4", "gases_given_off_less_taken_up": {"PF3(g)": 0.071}, "left_after_its_purge": {"P*": 5.2, "Ru(PF3)2*": 0.42, "SiCl2F*": 0.27, "SiClF2*": 0.24, "SiCl2*": 0.2}, "change_in_solids": {"Ru2Si3(s)": -0.29}}, {"dose": "H2", "gases_given_off_less_taken_up": {"HCl(g)": 2.6, "H2(g)": -1.3, "PF3(g)": 0.85, "SiHF3(g)": 0.0068}, "left_after_its_purge": {"P*": 5.2, "SiClF2*": 0.31, "SiCl2F*": 0.11, "SiCl3*": 0.085, "SiCl2*": 0.053}, "change_in_solids": {"RuSi(s)": -0.51, "Ru2Si3(s)": 0.47}}], "atoms_still_piling_up_in_each_cycle": {"P": 0.0064}}, "simulated_window_up_to_400_°C": {"r²SCAN+rVV10": "175 °C", "optB88-vdW": "none", "RPBE": "none", "rev-vdW-DF2, if every adsorbate crowds every other": "none", "caveat": "Within rev-vdW-DF2's window, a long dose of the precursor by itself favours solid RuP. It might go on decomposing on that solid, which the model can't show, so a real window may end far lower.", "solids_within_a_cycle": "The model keeps such atoms on top, for another dose to remove, so a real film may be less pure, or that solid.", "self-limited growth, without the window's other conditions": {"r²SCAN+rVV10": "125 to 200 °C", "optB88-vdW": "75 to 125 and 275 to 375 °C", "RPBE": "none"}}}